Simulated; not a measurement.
{"formula": "BiAlS3", "space_group": "P2_1/c", "property": "band gap", "method": {"name": "HSE06, without phonons or spin–orbit coupling, but for the values that name the coupling", "program": "dft", "known_error": "In our tests on 56 compounds of Tl, Pb or Bi, HSE06 without spin–orbit coupling missed the measured gap by 0.5 eV on average, and was usually too wide."}, "notes": ["HSE06's band edges were sought on its k-mesh, at points where the ground state's bands lie at or near their edges, and where its own levels pointed to a narrower gap. So a place that symmetry doesn't fix is usually taken from those bands, and is only rough.", "The change that spin–orbit coupling makes to the gap is from HSE06 made self-consistent with it.", "In our tests on 16 gaps under 4 eV, HSE06 with the coupling was 0.2 eV narrower than measured on average, and it can be 1 eV narrower in an ionic crystal.", "Coordinates of k are in the reciprocal axes of the conventional cell."], "values": {"band_gap_eV": 2.84, "gap_type": "indirect", "valence_top_at": "Γ", "conduction_bottom_at": "near k = (0.5, 0.44, 0)", "least_direct_gap_eV": 3.05, "least_direct_gap_at": "near k = (0.37, 0.35, 0.31)", "band_gap_with_spin_orbit_eV": 2.33, "least_direct_gap_with_spin_orbit_eV": 2.46}, "structure": {"cell": {"a": 8.259, "b": 6.113, "c": 10.241, "beta": 113.94}, "sites": [["Bi", "4e", 0.2001, 0.2395, 0.2179], ["Al", "4e", 0.4157, 0.736, 0.9403], ["S", "4e", 0.1366, 0.6571, 0.7703], ["S", "4e", 0.3059, 0.0842, 0.9775], ["S", "4e", 0.4667, 0.5604, 0.1517]], "relaxed_in": "r²SCAN+rVV10", "starting_structure": "a calculated one from the Alexandria database"}, "ground_state": {"method": "r²SCAN+rVV10", "program": "dft", "energy_above_hull_meV_per_atom": 51, "band_gap_eV": 2.35, "band_gap_with_spin_orbit_eV": 1.88, "magnetic_order": "none"}, "run_times": {"this_property": ["HSE06 single point with band energies, 2 runs (20 atoms): 23 s (12 k-points, bands at 3 k-points) and 42 s (24 k-points, bands at 9 k-points) on 16 vCPUs (AMD EPYC).", "HSE06+SOC single point with band energies (20 atoms, 12 k-points, bands at 3 k-points): 2.7 min on 32 vCPUs (AMD EPYC).", "Together these used 1.7 vCPU-hours."]}}